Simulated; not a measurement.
{"title": "Ga(C₂H₅)₃(g) → Ga(C₂H₅)₂* + C₂H₅*, at two bonded surface atoms (bare Si and bare Si) on otherwise H-covered Si(110)", "sort": "dissociative adsorption", "process": "epitaxy on Si from the vapour, or its doping, pretreatment or contamination", "equation": "Ga(C₂H₅)₃(g) → Ga(C₂H₅)₂* + C₂H₅*", "surface": "H-covered Si(110): unreconstructed. Each dangling bond bears H, except at the reacting site. The site is two bonded surface atoms (Si and Si), which are bare. What it costs to uncover a site isn't counted. In the equation, * marks a group on the surface.", "molecules": ["triethylgallium"], "series": [{"series": "dissociative adsorption, as the reaction changes (crystal: Si; face: (110); cover of the other sites: H; at two bonded surface atoms (bare Si and bare Si))", "what_changes": "the reaction", "here": "Ga(C₂H₅)₃(g) → Ga(C₂H₅)₂* + C₂H₅*"}, {"series": "dissociative adsorption, as the face changes (reaction: Ga(C₂H₅)₃(g) → Ga(C₂H₅)₂* + C₂H₅*; crystal: Si; cover of the other sites: H)", "what_changes": "the face", "here": "(110), at two bonded surface atoms (bare Si and bare Si)"}, {"series": "dissociative adsorption, as the crystal changes (reaction: Ga(C₂H₅)₃(g) → Ga(C₂H₅)₂* + C₂H₅*; face: (110); cover of the other sites: H; site: two bonded surface atoms)", "what_changes": "the crystal", "here": "Si, at two bonded surface atoms (bare Si and bare Si)"}], "method": {"slab": "The slab has 5 atomic layers, and was built at the bulk's r²SCAN+rVV10 lattice constants. Its lowest layer is held, as is the underside's ending of H. The top's reconstruction and cover were chosen, and weren't tested against others. For this record DFT relaxed all but the 24 held atoms of the slab's 82 (Si₆₀H₂₂), in a periodic cell of 11.53 by 10.87 Å at 90° (1.25 nm²) that is 27.5 Å high.", "dft": "Plane-wave PAW DFT in our DFT code, with a cutoff of 510 eV (around which the plane waves fade out), a 2×2 mesh of k-points shifted from Γ by 0.5 and 0.5 of a step, Gaussian smearing of 0.02 eV and a dipole correction. Each gas is one molecule in a box, at the same cutoff. Structures were converged on r²SCAN+rVV10's own forces, to 0.03 eV/Å unless a doubt says otherwise, by our optimiser, in which a learned potential only chooses the next point. Each energy is then a single point with a search for lower electronic states, magnetic ones included. The values in HSE06-D3(BJ), rev-vdW-DF2 and RPBE are such single points on r²SCAN+rVV10's structures, and not those methods' own minima or saddles. RPBE has no dispersion term, so can put a state that dispersion binds, as it does a large adsorbed molecule, far too high.", "search": "Paths were searched with the potential PET-MAD (PET-MAD-S 1.6, learned from r²SCAN without spin), with D3(BJ) added. From 2 choices of reacting atoms it relaxed 135 poses with the bonds half made, tried to climb from 22 of them to saddles, and drove the bonds from 10 other starts, and found 16 paths, repeats included. 2 of the lowest paths were then tried in DFT. The record gives one that runs downhill from the gas if there is one, and otherwise the lowest, preferring those without side reactions. A lower path, or another reaction altogether, may exist. Any barrier between the gas and the path's start wasn't searched for in DFT.", "clusters": "A value “on a cluster” is the slab's in HSE06-D3(BJ), plus the named method's less HSE06-D3(BJ)'s on C6H27GaSi6, which is cut from each structure around the reacting atoms, with H on its 10 cut bonds. A gas is its own cluster. Those runs are our DFT code's, all-electron and scalar-relativistic, with the functionals in x2c-TZVPPall with added diffuse functions, and with no counterpoise correction. Whatever the cluster leaves out, such as most of a molecule's binding by dispersion, stays the hybrid's. As a test of the cut, the change from r²SCAN+rVV10 to HSE06-D3(BJ) in the reaction energy differs by 0.04 eV between cluster and slab, or 1% of that value.", "warnings": "The optimiser's points go through the program's interface for dynamics, which can warn of a trajectory's energy whenever the search jumps to an unrelated structure. A real change of electronic state at a given structure shows against its single point, and is then listed as a doubt."}, "known_errors": ["This sort of step missed our check against measurements. Against 3 measured activation energies of hydrides' and HCl's sticking on Si(001) and Ge(001), with zero-point terms added and the lowest of our mechanisms for each, r²SCAN+rVV10 was off by 0.33 eV on average (98% of their mean size), and too low in each. On the same structures the error was 0.26 eV (77%) in HSE06-D3(BJ), 0.21 eV (62%) in rev-vdW-DF2, 0.19 eV (57%) in RPBE. An apparent activation energy of sticking is only a rough measure of the saddle's energy from the gas.", "In 94 random steps of this kind, a second search with two to four times the tries found a path more than 0.1 eV lower, or one with no barrier, in 6, where barriers averaged 1.0 eV. Six slower ones hadn't ended, and neither search can find a mechanism that wasn't among its routes.", "On our structures, mostly of non-metals, VASP's single points repeated 133 of r²SCAN+rVV10's barriers to 0.008 eV on average (1% of their mean size), and 159 reaction energies to 0.012 eV (1%). A finer k-mesh moved such values by under 0.01 eV on average (under 1%), and by 0.17 eV at most.", "Energies are electronic ones, extrapolated to no smearing, with no zero-point, thermal or entropy terms and no spin–orbit coupling. They hold for this slab and coverage, and the slab's size wasn't varied for this case."], "reacting_bonds": {"site_and_mechanism": "Ga(C₂H₅)₂ goes to a surface Si atom and C₂H₅ to the other", "bonds_to_form": ["Ga83–Si5", "C84–Si2"], "bonds_to_break": ["Ga83–C84"]}, "outcome": "No barrier was found along this path. DFT followed it downhill to the reacted state. It starts 0.29 eV below the reactants apart, with the gas's nearest atom 3.2 Å from one of the surface's. The gas can also stay whole, as the adsorbed complex, and the barrier from that is unknown.", "values": [{"quantity": "barrier from the path's start to its end", "definition": "No saddle was found, in r²SCAN+rVV10. The other methods didn't test that.", "eV": {"r²SCAN+rVV10": 0.0}}, {"quantity": "adsorption energy", "definition": "The energy of the adsorbed complex less that of the reactants apart. It's negative where the gas binds, before it reacts. Only places near the reacting sites were searched.", "eV": {"r²SCAN+rVV10": -1.11, "HSE06-D3(BJ)": -1.11, "rev-vdW-DF2": -1.01, "RPBE": 0.13, "ωB97M-V on a cluster": -0.92}, "agreement": "The slab's 3 methods with dispersion agree on the sign, and span 0.10 eV, or 9% of r²SCAN+rVV10's value. RPBE, without dispersion, has the opposite sign to r²SCAN+rVV10."}, {"quantity": "reaction energy", "definition": "The energy of the path's end less that of the reactants apart. It's negative where the step releases energy. The product is the minimum in which this path ends, and may not be the lowest.", "eV": {"r²SCAN+rVV10": -3.16, "HSE06-D3(BJ)": -3.27, "rev-vdW-DF2": -2.9, "RPBE": -1.67, "ωB97M-V on a cluster": -3.21}, "agreement": "The slab's 3 methods with dispersion agree on the sign, and span 0.37 eV, or 12% of r²SCAN+rVV10's value. RPBE, without dispersion, has the same sign as r²SCAN+rVV10."}], "notes": ["HSE06-D3(BJ)'s values, and those on a cluster that build on them, are less sure, since the program warned of the adsorbed complex (dispersion reference change)."], "states": {"about": "All of these are r²SCAN+rVV10's, unless a key names another method. An atom's number is its place in the cell, and a bonded neighbour is any atom within about 1.3 times the sum of the covalent radii, which at a saddle can be a mere contact. Energies count from the surface before the step, with any arriving gas far away. Stiff vibrations are the harmonic ones above 1300 cm⁻¹, of the atoms around the reacting bonds alone. Bader's charges are left out where their basins were doubtful, and on a slab with covalent bonds between like atoms, where their signs can mislead. Löwdin's are on another scale, and are too positive by the electrons that their orbitals miss, as their mean shows. A slab's gap and edges are those of the whole thin slab at its k-points, surface states and underside included, so they aren't the material's own. Those points omit Γ, so they can overstate even the slab's gap, and serve only to compare states. Where a molecule has no bound empty level, its LUMO is a state of its box. The dipole is the whole cell's, and is positive where its positive end is on top.", "in_order": [{"state": "the surface before the step", "is": "a minimum", "bonded_neighbours_Å": {"Si2": "Si5 2.28, Si4 2.37, Si14 2.41", "Si5": "Si2 2.28, Si17 2.32, Si3 2.34"}, "loewdin_charges_e": {"Si2": -0.14, "Si5": 0.22, "mean of all atoms": 0.04}, "gap_eV": {"r²SCAN+rVV10": 1.0, "HSE06-D3(BJ)": 1.41}, "band_edges_from_the_vacuum_eV": {"r²SCAN+rVV10": {"highest_filled": -5.14, "lowest_empty": -4.15}, "HSE06-D3(BJ)": {"highest_filled": -5.35, "lowest_empty": -3.94}}, "dipole_e_Å": -0.07}, {"state": "the arriving gas", "is": "a molecule of GaC₆H₁₅", "lengths_Å": {"Ga83–C84": 1.97}, "stiff_vibrations_per_cm": [1448, 3007, 3053], "bonded_neighbours_Å": {"Ga83": "C91 1.97, C84 1.97, C98 1.97", "C84": "H89 1.09, H90 1.10, C85 1.53, Ga83 1.97"}, "loewdin_charges_e": {"Ga83": 0.89, "C84": -0.57, "mean of all atoms": 0.03}, "homo_lumo_gap_eV": {"r²SCAN+rVV10": 4.66, "HSE06-D3(BJ)": 5.38}}, {"state": "the adsorbed complex", "is": "a minimum off the path, the lowest that was found with the gas whole, which may lie at another site", "energy_eV": -1.11, "lengths_Å": {"Ga83–C84": 1.99, "Ga83–Si2": 2.54, "H102–Si5": 1.86}, "stiff_vibrations_per_cm": [1451, 3007, 3061], "bonded_neighbours_Å": {"Si2": "Si5 2.31, Si4 2.36, Si14 2.39, Ga83 2.54", "Si5": "H102 1.86, Si2 2.31, Si17 2.33, Si3 2.33", "Ga83": "C84 1.99, C91 2.00, C98 2.06, Si2 2.54", "C84": "H90 1.09, H89 1.09, C85 1.53, Ga83 1.99", "H102": "C99 1.16, Si5 1.86"}, "loewdin_charges_e": {"Si2": -0.06, "Si5": 0.26, "Ga83": 0.53, "C84": -0.54, "H102": 0.1, "mean of all atoms": 0.04}, "gap_eV": {"r²SCAN+rVV10": 1.41, "HSE06-D3(BJ)": 1.86}, "dipole_e_Å": -0.2, "other_bonds_since_the_reactants": "Si2–Ga83 and Si5–H102 formed"}, {"state": "the path's start", "is": "no minimum, but the point from which DFT's free relaxation began, as the potential's search placed it", "energy_eV": -0.29, "lengths_Å": {"Ga83–Si5": 4.15, "C84–Si2": 4.65, "Ga83–C84": 1.98}}, {"state": "the path's end", "is": "a minimum", "energy_eV": -3.16, "lengths_Å": {"Ga83–Si5": 2.43, "C84–Si2": 1.91, "Ga83–C84": 4.08}, "stiff_vibrations_per_cm": [1439, 3022, 3076], "bonded_neighbours_Å": {"Si2": "C84 1.91, Si4 2.35, Si5 2.36, Si14 2.37", "Si5": "Si3 2.35, Si17 2.35, Si2 2.36, Ga83 2.43", "Ga83": "C91 1.98, C98 1.99, Si5 2.43", "C84": "H90 1.09, H89 1.09, C85 1.53, Si2 1.91"}, "loewdin_charges_e": {"Si2": 0.34, "Si5": -0.07, "Ga83": 0.56, "C84": -0.5, "mean of all atoms": 0.04}, "gap_eV": {"r²SCAN+rVV10": 2.03, "HSE06-D3(BJ)": 2.47}, "dipole_e_Å": 0.23}]}, "structures": {"about": "Positions in Å of the reacting groups and the atoms that hold them, with the vacuum along +z. The slab is periodic in its plane, so two bonded atoms may be printed a cell apart. The minima and saddles are r²SCAN+rVV10's.", "the path's start": "Si2 4.05 1.73 14.48; Si3 7.66 1.40 14.88; Si4 1.97 2.74 14.83; Si5 5.85 2.91 15.24; Si14 3.87 -0.04 12.97; Si17 5.72 4.02 13.08; Ga83 5.34 2.63 19.35; C84 4.44 0.89 19.04; C85 3.27 0.70 20.01; H86 2.79 -0.28 19.90; H87 3.59 0.77 21.05; H88 2.50 1.46 19.86; H89 4.08 0.84 18.00; H90 5.17 0.08 19.15; C91 4.23 4.23 19.69; C92 5.02 5.51 19.93; H93 4.37 6.35 20.22; H94 5.76 5.39 20.73; H95 5.57 5.82 19.04; H96 3.50 4.35 18.88; H97 3.63 3.98 20.58; C98 7.25 2.69 19.84; C99 7.31 2.45 21.36; H100 8.33 2.45 21.74; H101 6.76 3.21 21.92; H102 6.88 1.48 21.63; H103 7.83 1.92 19.32; H104 7.70 3.66 19.60", "the path's end": "Si2 3.87 1.40 14.94; Si3 7.67 1.38 14.86; Si4 1.94 2.74 14.86; Si5 5.78 2.78 14.96; Si14 3.84 0.02 13.02; Si17 5.76 4.07 13.00; Ga83 6.01 3.77 17.17; C84 3.78 0.40 16.56; C85 4.27 1.17 17.79; H86 4.12 0.60 18.71; H87 5.35 1.36 17.72; H88 3.75 2.13 17.91; H89 2.74 0.11 16.70; H90 4.35 -0.52 16.45; C91 4.71 4.81 18.24; C92 5.24 6.21 18.58; H93 4.58 6.73 19.28; H94 6.23 6.17 19.03; H95 5.32 6.83 17.69; H96 3.72 4.86 17.78; H97 4.59 4.23 19.16; C98 7.62 3.27 18.21; C99 7.32 3.09 19.70; H100 8.22 2.83 20.27; H101 6.91 3.99 20.15; H102 6.59 2.29 19.87; H103 8.08 2.37 17.80; H104 8.36 4.07 18.07"}, "run_times": ["relaxations with the learned potential PET-MAD and D3(BJ) (82 atoms): 29 s on 8 vCPUs (AMD EPYC).", "search for the step's paths with the learned potential PET-MAD and D3(BJ) (104 atoms): 4,441 s on 16 vCPUs (AMD EPYC).", "r²SCAN+rVV10 relaxation in our DFT code, with the learned potential PET-MAD choosing the steps, 4 runs (82 to 104 atoms): 39 to 344 s each on 16 vCPUs (AMD EPYC, Intel Xeon).", "r²SCAN+rVV10 single point in our DFT code, with a search for lower electronic states, 6 runs (82 to 104 atoms): 81 to 160 s each on 16 vCPUs (AMD EPYC).", "r²SCAN+rVV10 relaxation of a molecule in our DFT code, with the learned potential PET-MAD choosing the steps (22 atoms): 70 s on 8 vCPUs (AMD EPYC).", "r²SCAN+rVV10 single point of a molecule in our DFT code, with a search for lower electronic states (22 atoms): 33 s on 8 vCPUs (AMD EPYC).", "r²SCAN+rVV10 search for saddles and their ends in our DFT code, with the learned potential PET-MAD choosing the steps (104 atoms): 1,976 s on 16 vCPUs (AMD EPYC).", "rev-vdW-DF2 single point of a molecule in our DFT code, with a search for lower electronic states (22 atoms): 21 s on 8 vCPUs (AMD EPYC).", "RPBE single point of a molecule in our DFT code, with a search for lower electronic states (22 atoms): 14 s on 8 vCPUs (AMD EPYC).", "HSE06-D3(BJ) single point of a molecule in our DFT code, with a search for lower electronic states (22 atoms): 16 s on one H200.", "rev-vdW-DF2 single point in our DFT code, with a search for lower electronic states (82 atoms): 45 s on 16 vCPUs (AMD EPYC).", "RPBE single point in our DFT code, with a search for lower electronic states (82 atoms): 38 s on 16 vCPUs (AMD EPYC).", "HSE06-D3(BJ) single point in our DFT code, with a search for lower electronic states (82 atoms): 13 s on one H200.", "rev-vdW-DF2 single points on 2 structures in our DFT code, with a search for lower electronic states (104 atoms): 112 s on 16 vCPUs (AMD EPYC).", "RPBE single points on 2 structures in our DFT code, with a search for lower electronic states (104 atoms): 118 s on 16 vCPUs (AMD EPYC).", "HSE06-D3(BJ) single points on 2 structures in our DFT code, with a search for lower electronic states (104 atoms): 31 s on one H200.", "r²SCAN+rVV10 force constants by finite differences in our DFT code, 3 runs (82 to 104 atoms): 258 to 1,275 s each on 16 vCPUs (AMD EPYC, Intel Xeon).", "r²SCAN+rVV10 force constants by finite differences in our DFT code (22 atoms): 236 s on 8 vCPUs (AMD EPYC).", "single points of a molecule or a capped cluster in HSE06-D3(BJ), ωB97M-V, r²SCAN+rVV10, in a triple-zeta basis, in our DFT code, 4 runs (18 to 40 atoms): 10 to 130 s each on 8 vCPUs (AMD EPYC, Intel Xeon)."]}